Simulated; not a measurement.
{"formula": "Hg3(AsO4)Cl", "space_group": "P2_13", "property": "relaxed structure and formation energy", "method": {"name": "r²SCAN", "program": "dft", "known_error": "On oxides and halides in our tests, it missed measured formation enthalpies by 0.07 eV per atom and volumes by 1% on average. Its competing phases and elements may have used any of our builds. Put on one zero, their energies agreed within 0.13 meV per atom in nine of ten, but about one magnetic run in fifty ended in another state."}, "notes": ["A learned potential took the relaxation's first steps, and DFT finished it. No distortion of lower symmetry was looked for, except any that an order of spins or orbitals brings, so the crystal may be unstable against one.", "The values with spin–orbit coupling rest on a further run, with no atom moved. All the others leave it out.", "The hull is built from a list of measured and predicted phases of these elements, in the same method. Most of those were relaxed by a learned potential and then loosely by DFT, which in a few left the potential's cell as it was.", "A label such as O1 counts that element's sites, in the structure's order.", "Our list of phases has no other structure of this formula, so none was compared.", "The gap in r²SCAN is typically 20 to 30% too narrow, by our tests."], "values": {"formation_energy_eV_per_atom": -0.869, "energy_above_hull_meV_per_atom": 0, "cohesive_energy_eV_per_atom": 2.75, "band_gap_eV": 2.61, "gap_is_direct": false, "least_direct_gap_eV": 2.72, "density_g_per_cm3": 8.5, "volume_Å3_per_atom": 16.84, "magnetic_order": "none", "formation_energy_with_spin_orbit_eV_per_atom": -0.865, "band_gap_with_spin_orbit_eV": 2.58, "least_direct_gap_with_spin_orbit_eV": 2.69, "dimensions_of_bonding": 3, "is_polar": false, "nearest_neighbours_Å": {"As–O": 1.67, "Hg–O": 2.23, "Hg–Cl": 2.87}, "neighbours": {"Hg": "3 O (1 at 2.23, 1 at 2.37 and 1 at 2.66 Å, the nearest two 95° apart), 2 Hg at 2.71 Å and 1 Cl at 2.87 Å [HgO₃Cl, all to one side, with angles of 74 to 145°; 1 more O at 3.15 Å]", "As": "4 O (1 at 1.67 and 3 at 1.71 Å) [AsO₄ tetrahedron, angles 106 to 113°]", "O1": "1 As at 1.67 Å and 3 Hg at 2.66 Å", "O2": "1 As at 1.71 Å and 2 Hg at 2.23 and 2.37 Å", "Cl": "3 Hg at 2.87 Å"}, "lowest_mixture_of_other_formulas": [{"formula": "Hg3(AsO4)2", "space_group": "P2_1/c", "share_of_atoms": 0.481, "formation_energy_eV_per_atom": -0.946, "structure_is_from": "the Materials Project"}, {"formula": "Hg3AsO4", "space_group": "P2_1/c", "share_of_atoms": 0.296, "formation_energy_eV_per_atom": -0.821, "structure_is_from": "the Materials Project"}, {"formula": "HgCl", "space_group": "I4/mmm", "share_of_atoms": 0.222, "formation_energy_eV_per_atom": -0.711, "structure_is_from": "the Materials Project"}], "energy_above_that_mixture_meV_per_atom": -12}, "measured": ["Measured at an unlisted temperature: a = 8.379 Å (Zhurnal Strukturnoi Khimii 41, 1078, 2000; COD 1526395). The relaxed volume is 3.1% larger. In the measured cell, the relaxed fractional coordinates put every atom within 0.09 Å of its measured place.", "Measured: volume 16.34 Å³/atom (diffraction)."], "structure": {"cell": {"a": 8.464}, "sites": [["Hg", "12b", 0.0539, 0.3995, 0.3542], ["As", "4a", 0.4807, 0.4807, 0.4807], ["O", "4a", 0.3665, 0.3665, 0.3665], ["O", "12b", 0.1006, 0.1264, 0.3965], ["Cl", "4a", 0.7336, 0.7336, 0.7336]], "relaxed_in": "r²SCAN", "before_relaxation": {"source": "a measured one from the Crystallography Open Database", "space_group": "P2_13", "cell": {"a": 8.379}, "sites": [["Hg", "12b", 0.0546, 0.3975, 0.3582], ["As", "4a", 0.484, 0.484, 0.484], ["O", "4a", 0.367, 0.367, 0.367], ["O", "12b", 0.1002, 0.1231, 0.3955], ["Cl", "4a", 0.7396, 0.7396, 0.7396]]}}, "notes_on_the_results": {"notes": ["Through its 3 O and 1 Cl, Hg shares edges with 2 Hg, and corners with 2 Hg (Hg–Cl–Hg 96°) and 3 As. Through its 4 O, As shares corners with 9 Hg.", "The formation energy is relative to solid Hg, black As (not its usual form), O₂ molecules and Cl₂ molecules.", "The relaxed crystal is itself among the listed phases, one from the Materials Project, and the Materials Project or the COD lists a sample in its space group.", "No moments survive from a start with parallel spins.", "The band gap is indirect, from a point near k = (0.27, 0, 0) to a point near k = (0.33, 0.33, 0.33). The least direct gap lies at a point near k = (0.3, 0.3, 0.3). Here k is in the reciprocal axes of the conventional cell."]}, "run_times": {"relaxation_and_ground_state": ["The learned potential PET-MAD, first guess at the structure, which DFT may not use (36 atoms): 12 s on 4 vCPUs (AMD EPYC).", "r²SCAN single point, 2 runs (36 atoms, 3×3×3 k-mesh): 24 s and 52 s (spin-polarised) on 4 vCPUs (AMD EPYC).", "r²SCAN relaxation, 2 runs (36 atoms): 21 s (5×5×5 k-mesh, 2 steps) and 26 s (3×3×3 k-mesh, 9 steps) on 16 vCPUs (AMD EPYC).", "r²SCAN single point with band energies, 3 runs (36 atoms, 3×3×3 k-mesh): from 16 s (bands at 11 k-points) to 31 s (bands at 33 k-points) on 16 vCPUs (AMD EPYC), summing to 74 s.", "r²SCAN+SOC single point with band energies (36 atoms, 3×3×3 k-mesh, bands at 11 k-points): 54 s on 16 vCPUs (AMD EPYC).", "Together these used 53 vCPU-minutes."]}}